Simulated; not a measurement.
{"formula": "FeSc2VO6", "space_group": "P1", "property": "altermagnetism and spin splitting", "method": {"name": "r²SCAN+U (U = 2.5 eV on Fe and 1 eV on V)", "program": "dft", "known_error": "Its classing of a given order agreed with a second analysis for all 137 antiferromagnets in our tests, so it is as sure as the calculated order and structure."}, "notes": ["These values belong to the calculated collinear order, which may well not be the real one, and another order would have others.", "In the calculated order, spins are opposed in all of the Fe–V pairs at 3.69 Å and in none at 3.73 Å. The real crystal's pattern can be another.", "The remaining notes are on the crystal's structure and ground state.", "In our tests on oxides, the gap in r²SCAN with a U missed measured ones by 0.5 eV on average, and was about as often too wide as too narrow.", "r²SCAN+U can choose the wrong magnetic order, or give one to a crystal that really has none."], "values": {"is_altermagnet": false, "largest_spin_moment_within_a_sphere_μB": 3.37}, "structure": {"cell": {"a": 5.151, "b": 5.219, "c": 5.519, "alpha": 117.47, "beta": 90.75, "gamma": 118.95}, "sites": [["Fe", "1a", 0, 0, 0], ["Sc", "1a", 0.2142, 0.4402, 0.6384], ["Sc", "1a", 0.7118, 0.4327, 0.1421], ["V", "1a", 0.5079, 0.0196, 0.5244], ["O", "1a", 0.1335, 0.5621, 0.3364], ["O", "1a", 0.3147, 0.2073, 0.8055], ["O", "1a", 0.3926, 0.1908, 0.3199], ["O", "1a", 0.6101, 0.9263, 0.8227], ["O", "1a", 0.7644, 0.9229, 0.3389], ["O", "1a", 0.8876, 0.4989, 0.8116]], "relaxed_in": "r²SCAN+U (U = 2.5 eV on Fe and 1 eV on V)", "starting_structure": "a calculated one from the Alexandria database"}, "ground_state": {"method": "r²SCAN+U", "program": "dft", "energy_above_hull_meV_per_atom": 49, "magnetic_order": "antiferromagnetic"}, "notes_on_the_results": {"notes": ["It isn't an altermagnet, since a translation takes one spin's atoms to the other's, which makes the two spins' bands the same at every k-point. None of the orders that were searched is one."]}}